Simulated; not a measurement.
{"formula": "Sn2Te3", "space_group": "P-1", "property": "refractive index and optical absorption", "method": {"name": "r²SCAN+rVV10 by independent particles, moved to HSE06's gap, without excitons, local fields, phonons or spin–orbit coupling", "program": "dft", "known_error": "In our tests on 54 crystals with direct gaps over 1.2 eV, it missed the refractive index measured below the gap by 3% on average, while Abbe numbers were about a quarter too high, and absorption near the edge was often only half the measured."}, "notes": ["Local fields would lower the index and the absorption most for light polarised perpendicular to its layers. In our tests on four layered semiconductors, that index less the one within the layers was 0.2 to 0.6 too high, so a large birefringence may be half the real one, and a small one many times too small or of the wrong sign. If p, d or f levels of Te form a band edge, spin–orbit coupling mixes them, which can brighten a weak or forbidden transition, though not one that parity forbids, and can shrink the spread between polarisations.", "Coordinates of k are in the reciprocal axes of the conventional cell."], "caution": "The crystal's structure or ground state is in some doubt; see the notes after the results.", "values": {"refractive_index_at_long_wavelengths": 4.07, "electronic_permittivity": 16.6, "refractive_index_at_589_nm": 4.68, "refractive_index_at_589_nm_by_polarisation": {"at 27° from b": 4.12, "at 52° from a": 4.83, "at 18° from c": 5.05}, "birefringence_at_long_wavelengths": 0.373, "birefringence_at_589_nm": 0.925, "abbe_number": null, "onset_of_direct_absorption_at_1_per_μm_eV": 0.79, "onset_above_band_gap_eV": 0.43, "onset_of_direct_absorption_at_10_per_μm_eV": 1.55, "direct_absorption_at_589_nm_per_μm": 31, "efficiency_of_an_ideal_solar_cell_0.5_μm_thick_by_direct_absorption_percent": 6.1}, "structure": {"cell": {"a": 6.536, "b": 6.545, "c": 9.506, "alpha": 106.15, "beta": 92.22, "gamma": 117.97}, "sites": [["Sn", "2i", 0.0156, 0.2042, 0.3588], ["Sn", "2i", 0.2259, 0.7022, 0.1549], ["Te", "2i", 0.1669, 0.3176, 0.6986], ["Te", "2i", 0.2327, 0.0517, 0.0086], ["Te", "2i", 0.4536, 0.8499, 0.5877]], "relaxed_in": "r²SCAN+rVV10", "starting_structure": "a calculated one from the Alexandria database"}, "ground_state": {"method": "r²SCAN+rVV10", "program": "dft", "energy_above_hull_meV_per_atom": 91, "magnetic_order": "none"}, "notes_on_the_results": {"notes": ["Every transition is moved up by 0.28 eV, which makes the least direct gap 0.69 eV, as in HSE06. The band gap in HSE06 is 0.36 eV, and without phonons nothing is absorbed between the two.", "The transition across r²SCAN+rVV10's least direct gap, at a point near k = (0.55, −0.27, 0.37), is weak: its Kane energy 2|p|²/m is 0.16 eV, as a mean over polarisations. The first transition at that point whose mean Kane energy is 1 eV or more lies 1.32 eV higher.", "Some polarisation reaches 1 per μm at 0.71 eV, and at 1.00 eV all of them do, a spread of 0.29 eV. The first polarisation lies at 48° from b and the last at 23° from c, 77° apart.", "Up to 8 eV, the mean ε₂, smoothed by 0.1 eV, has a peak of 22 at 3.0 eV.", "Light of 589 nm lies above the direct gap, so the index there is the real part of a complex one, which we haven't tested and which can change fast with the wavelength. The mean index doesn't rise from 656 nm to 486, where it is 4.87 and 4.57, so it has no Abbe number.", "Sunlight (AM1.5G) offers 67.5 mA/cm² above the band gap of 0.36 eV, of which a film 500 nm thick on a mirror, with no reflection at its front, absorbs 55.1 by direct transitions. With only the radiative loss of a perfect absorber with that gap, a film's efficiency would be 6.1%.", "The onsets share the error of HSE06's gap. In our tests on 27 semiconductors to which it gave under 1 eV, HSE06 missed the measured gap by 0.2 eV on average.", "The remaining notes are on the crystal's structure and ground state.", "The crystal's relaxation began in space group P1 with 10 atoms in the primitive cell, and ended within 0.03 Å of the higher symmetry of space group P-1.", "Another structure of this formula, one from Alexandria in space group R-3m, lies 91 meV per atom below the crystal.", "In r²SCAN+rVV10, a gap as narrow as this crystal's is often half the real one, or less."]}, "run_times": {"this_property": ["HSE06 single point with band energies, 3 runs (10 atoms, 48 k-points): from 21 s (bands at 14 k-points) to 23 s (bands at 7 k-points) on 32 vCPUs (AMD EPYC), summing to 66 s.", "r²SCAN+rVV10 single point with independent-particle optics (10 atoms, 120 k-points, 60-point k-mesh for the optics, 135 bands, k·p interpolation between the k-points): 48 s on 16 vCPUs (Intel Xeon).", "r²SCAN+rVV10 single point with independent-particle optics (10 atoms, 120 k-points, 1 k-point for the optics, 14 empty bands): 25 s on 16 vCPUs (AMD EPYC).", "Together these used 55 vCPU-minutes."]}}